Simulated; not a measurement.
{"formula": "SrS2", "space_group": "I4/mcm", "property": "Seebeck coefficient against doping and temperature", "of": {"carriers": "electrons"}, "method": {"name": "Boltzmann equation at a constant relaxation time, on r²SCAN's bands with spin–orbit coupling", "program": "Our DFT code and BoltzTraP2 26.3.1"}, "notes": ["Each mass is that of one parabolic band with as many electrons and the same conductivity or Seebeck coefficient.", "The values without an axis are for grains of all orientations side by side.", "While one sign of carrier conducts, the coefficient depends on how the relaxation time changes with energy, and not on its length. The second set of values has scattering in proportion to the density of states, which in doped crystals missed measurements by more, nearly always falling short, and sometimes had the wrong sign.", "Doping only moves the Fermi level in the static crystal's bands, which is crude at 10²¹ per cm³. Phonon drag and polarons are left out, and whether the crystal can be so doped or so heated isn't calculated.", "The remaining notes are on the crystal's structure and ground state.", "The measured crystal that matches it was made under high pressure, and may be only metastable at normal pressure.", "The gap in r²SCAN is typically 20 to 30% too narrow, by our tests."], "caution": "Some of these results are doubtful; see the notes after them.", "structure": {"cell": {"a": 6.128, "c": 7.683}, "sites": [["Sr", "4a", 0, 0, 0.25], ["S", "8h", 0.1218, 0.6218, 0]], "relaxed_in": "r²SCAN", "starting_structure": "a measured one from the Crystallography Open Database"}, "values": {"net_doping_per_cm3": [1e+18, 1e+19, 1e+20, 1e+21], "seebeck_coefficient_microvolt_per_K": {"300 K": [-592, -394, -207, -78], "600 K": [-699, -501, -307, -140], "900 K": [-762, -563, -367, -185]}, "seebeck_coefficient_with_scattering_by_density_of_states_microvolt_per_K": {"300 K": [-533, -336, -152, -27], "600 K": [-626, -428, -235, -77], "900 K": [-688, -490, -294, -122]}, "seebeck_coefficient_by_axis_microvolt_per_K": {"a": {"300 K": [-593, -396, -208, -80], "600 K": [-702, -504, -310, -143], "900 K": [-764, -566, -370, -187]}, "c": {"300 K": [-583, -386, -197, -64], "600 K": [-679, -481, -286, -117], "900 K": [-735, -537, -340, -158]}}, "conductivity_over_relaxation_time_1e18_per_ohm_m_s": {"300 K": [0.049, 0.49, 4.8, 42], "600 K": [0.044, 0.44, 4.4, 40], "900 K": [0.04, 0.4, 3.9, 36]}, "conductivity_over_relaxation_time_by_axis_1e18_per_ohm_m_s": {"a": {"300 K": [0.066, 0.66, 6.5, 58], "600 K": [0.06, 0.6, 5.9, 54], "900 K": [0.054, 0.54, 5.4, 50]}, "c": {"300 K": [0.016, 0.16, 1.6, 12], "600 K": [0.013, 0.13, 1.3, 10], "900 K": [0.011, 0.1, 1.0, 8.7]}}, "undoped_seebeck_coefficient_microvolt_per_K": {"900 K": -21}, "undoped_seebeck_coefficient_with_scattering_by_density_of_states_microvolt_per_K": {"900 K": 721}, "undoped_seebeck_coefficient_by_axis_microvolt_per_K": {"a": {"900 K": -5}, "c": {"900 K": -219}}, "undoped_conductivity_over_relaxation_time_1e18_per_ohm_m_s": {"900 K": 0.00039}, "undoped_conductivity_over_relaxation_time_by_axis_1e18_per_ohm_m_s": {"a": {"900 K": 0.00054}, "c": {"900 K": 8.7e-05}}, "undoped_carriers_of_each_sign_per_cm3": {"900 K": 4600000000000000.0}, "fermi_level_above_the_conduction_band_bottom_eV": {"300 K": [-0.11, -0.05, 0.02, 0.15], "600 K": [-0.29, -0.17, -0.04, 0.12], "900 K": [-0.49, -0.31, -0.12, 0.09]}, "conductivity_mass_in_electron_masses": {"300 K": [0.57, 0.57, 0.58, 0.66], "600 K": [0.64, 0.64, 0.65, 0.71], "900 K": [0.71, 0.71, 0.72, 0.77]}, "seebeck_mass_in_electron_masses": {"300 K": [2.1, 2.1, 2.2, 2.7], "600 K": [2.5, 2.5, 2.5, 2.8], "900 K": [2.7, 2.7, 2.7, 2.8]}, "highest_power_factor_over_relaxation_time_1e10_W_per_m_K2_s": {"300 K": 26, "600 K": 78, "900 K": 120}, "doping_at_that_power_factor_per_cm3": {"300 K": 1e+21, "600 K": 1e+21, "900 K": 1e+21}, "seebeck_coefficient_at_that_power_factor_microvolt_per_K": {"300 K": -78, "600 K": -140, "900 K": -185}, "with_a_coefficient_of_at_least_100_microvolt_per_K": {"highest_power_factor_over_relaxation_time_1e10_W_per_m_K2_s": {"300 K": 26}, "doping_at_that_power_factor_per_cm3": {"300 K": 6e+20}, "seebeck_coefficient_at_that_power_factor_microvolt_per_K": {"300 K": -101}}, "gap_of_these_bands_eV": 1.67}, "ground_state": {"method": "r²SCAN", "program": "our DFT code", "energy_above_hull_meV_per_atom": 22, "magnetic_order": "none"}, "notes_on_the_results": {"notes": ["The bands have a gap of 1.67 eV, against a gap of 1.67 eV without spin–orbit coupling.", "Within 0.3 eV of their bottom, the conduction bands have minima at a point near k = (0.26, 0.26, 0) (4 valleys). Here k is in the reciprocal axes of the conventional cell. Valleys with a barrier of under 15 meV between them count as one. Where two bands cross, the interpolation can make the crossing look like a valley.", "The sums count the calculated bands' states within 1.2 eV of the band edges, with BoltzTraP2's limit on the Fermi function's argument (fd._FD_XMAX) set to 60. For the second set, our script finds the mean squared velocity at each energy in bins of 0.005 meV, on up to eight randomly shifted k-meshes.", "BoltzTraP2 interpolated the bands from 444 k-points that symmetry leaves distinct, and misses further points near the edges by about 1 meV. As a check, the sums were repeated with those further points in the interpolation, with other random shifts. That changes the given tables of Seebeck coefficients and conductivities by 1% or less, with a coefficient's size taken as at least 86 μV/K and at most 500.", "The undoped values hang on the gap, and the coefficient above all on the assumption that electrons and holes have the same relaxation time. At 900 K the two sets disagree even in its sign, so the bands alone don't settle it. At 900 K they hold only for a perfect crystal, since a real one's defects can outnumber so few carriers. At 300 and 600 K so few carriers cross the gap that they aren't given.", "The highest power factor is sought among the dopings of 10¹⁷ to 10²¹ per cm³ that give the coefficient the carriers' own sign, and leave the Fermi level within 0.5 eV of the gap. At 300, 600 and 900 K it is still rising at one of those limits. At 300 K its coefficient is under 100 μV/K in size, so the carriers' own conduction of heat would leave a poor thermoelectric.", "The remaining notes are on the crystal's structure and ground state.", "Only estimates put some other structures of this formula higher, so one may still be lower. They rest partly on a stored DFT result in ABINIT's r²SCAN, shifted by a fit to the scale of our DFT code's r²SCAN, and partly on a structure that a learned potential relaxed, and DFT didn't."], "on_the_method": {"known_error": "In our only tests with gaps over 1 eV in r²SCAN, on three oxides and TiCoSb, whose gaps reach 2.2 eV, it fell short of all 14 measured coefficients, typically by a third."}}, "run_times": {"this_property": ["Our DFT code, r²SCAN+SOC single point with band energies, 3 runs (6 atoms, 75 k-points): from 6 s (bands at 40 k-points) to 21 s (bands at 256 k-points) on 16 vCPUs (AMD EPYC), summing to 45 s.", "BoltzTraP2, band interpolation and Boltzmann transport, 2 runs (6 atoms, 5 bands): 10 s (484 irreducible k-points) and 11 s (444 irreducible k-points) on 4 vCPUs (AMD EPYC).", "BoltzTraP2, band interpolation and search for valleys (6 atoms, 5 bands, 444 irreducible k-points): 4 s on 4 vCPUs (Intel Xeon).", "Together these used 14 vCPU-minutes."]}}